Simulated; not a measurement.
{"formula": "Sc6TiS8", "space_group": "Fm-3m", "property": "orbital make-up of the electronic states", "method": {"name": "r²SCAN, with Löwdin's projections of the states", "program": "our DFT code", "known_error": "In our tests on 61 crystals, our DFT code and VASP agreed within 0.05 eV on a centre and 1 point on a share nine times in ten, but another choice of orbitals often changes a share by 10 to 60% of itself, and typically moves a centre by 0.1 eV, or by 0.3 for an early metal's d and 0.7 for a metal's p."}, "notes": ["Our DFT code projects the states on free atoms' orbitals, made orthogonal by Löwdin's method, and our own script averages over energy, so counts and shares are approximate.", "A shell's centre is the mean energy of the middle 80% of its filled states, over all its element's atoms, and its marks are the means around their 10% and 90% points. Its count includes its share of the bonds, so a formally empty shell has one too.", "Energies are from the Fermi level, and states are counted down to −17 eV. A shell may have gaps between its marks, so its centre is a mean and needn't be a level. Weight in a distant band can pull a mark far out, and the centre too.", "Densities of states are of both spins, and are converged to about 5%, except beside narrow peaks and in dips. Those at the Fermi level are averaged over about 0.1 eV, so beside a steep edge they take in its tail.", "The rest of the states lies in shells that aren't named, such as most elements' outer s, or in no orbital, as between the atoms. Most metals' empty p shells aren't projected on, so their neighbours' counts and shares take in part of that weight.", "The d shell of Sc is wide enough to take in part of the neighbours' states, so its weight in the filled states and at the Fermi level can be too high.", "The remaining notes are on the crystal's structure and ground state.", "Without a U, r²SCAN can turn an insulating sulfide or selenide with moments into a metal, as r²SCAN did GaV₄S₈ in our tests, though most such metals had no gap in HSE06 either.", "r²SCAN can give a metal moments that are too large, or that the real one lacks, and can choose the wrong order."], "structure": {"cell": {"a": 10.346}, "sites": [["Sc", "24d", 0, 0.25, 0.25], ["Ti", "4a", 0, 0, 0], ["S", "8c", 0.25, 0.25, 0.25], ["S", "24e", 0.2478, 0, 0]], "relaxed_in": "r²SCAN", "starting_structure": "a calculated one from the Alexandria database"}, "values": {"filled_shells": {"Sc 3d": {"electrons_per_atom": 1.9, "centre_eV": null, "lower_mark_eV": null, "upper_mark_eV": -0.3}, "Ti 3d": {"electrons_per_atom": 2.9, "centre_eV": -2.19, "lower_mark_eV": -7.0, "upper_mark_eV": -0.1}, "S 3p": {"electrons_per_atom": 4.8, "centre_eV": -5.04, "lower_mark_eV": -6.6, "upper_mark_eV": -3.6}}, "states_at_the_fermi_level_per_eV_per_atom": 0.41, "mean_states_per_eV_per_atom_in_ranges_from_the_fermi_level": {"−1.5 to 0 eV": 0.26, "−0.3 to 0 eV": 0.44, "0 to 0.3 eV": 0.42, "0 to 1.5 eV": 0.78}, "shares_at_the_fermi_level_percent": {"Sc 3d": 59, "Ti 3d": 27, "S 3p": 7, "the rest": 6}, "states_at_the_fermi_level_per_eV_per_atom_of_its_element": {"Sc 3d": 0.61, "Ti 3d": 1.67, "S 3p": 0.057}}, "ground_state": {"method": "r²SCAN", "program": "our DFT code", "energy_above_hull_meV_per_atom": 22, "magnetic_order": "antiferromagnetic"}, "notes_on_the_results": {"notes": ["Part of Sc 3d lies far down, among the s bands, which pull its lower mark down to −10.2 eV, and can pull its centre too, which comes out at −3.92 eV, so neither is given as a value.", "Within 1.5 eV of the Fermi level the density of states, per eV and atom and averaged over about 0.1 eV, is highest (1.94) at the upper end of that range. Within 1.5 eV of the Fermi level it is lowest (0.057) at the lower end of that range."]}, "run_times": {"this_property": ["Our DFT code, r²SCAN single point with density of states (30 atoms, 100 k-points, 567-point k-mesh for the density of states, spin-polarised): 72 s on 16 vCPUs (AMD EPYC)."]}}